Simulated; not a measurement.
{"formula": "C12H18Dy2N2NiO20", "space_group": "P-1", "property": "magnetic ordering temperature, exchange couplings and magnons", "method": {"name": "r²SCAN+U+rVV10 (U = 2.4 eV on Ni) fit to collinear orders' energies, with a classical Monte Carlo", "program": "Our DFT code and UppASD 6.0.2", "known_error": "On oxides and fluorides with a U it was mostly too low, and came within a quarter of the measured ordering temperature for 7 of 9 in our first test but only 1 of 11 in a second, where it gave 0.1 to 2 times the measured one, and it was far too high for a ferromagnetic iodide."}, "notes": ["These values belong to the calculated collinear order, which may well not be the real one, and another order would have others.", "The couplings are from the energies of collinear orders, with the relaxed crystal held. 12 runs were made, in cells of up to 110 atoms. The k-meshes have 8 to 12 points.", "The remaining notes are on the crystal's structure and ground state.", "Dy is calculated as trivalent, with its 4f electrons held in the core, so their moment and levels are left out. Its PAW file is pslibrary's, regenerated with an added f projector that was set by agreement with VASP.", "In our tests on oxides of divalent Mn or Ni, the gap in r²SCAN with a U was mostly too narrow, by up to 1.8 eV.", "r²SCAN+U+rVV10 can choose the wrong magnetic order, or give one to a crystal that really has none."], "caution": "The crystal's structure or ground state is in some doubt; see the notes after the results.", "structure": {"cell": {"a": 7.282, "b": 8.289, "c": 9.703, "alpha": 80.05, "beta": 84.28, "gamma": 84.54}, "sites": [["N", "2i", 0.098, 0.056, 0.1779], ["H", "2i", 0.0102, 0.9843, 0.3949], ["H", "2i", 0.1184, 0.1764, 0.1725], ["H", "2i", 0.1508, 0.8851, 0.7057], ["H", "2i", 0.1597, 0.3556, 0.3186], ["H", "2i", 0.2505, 0.2496, 0.4478], ["H", "2i", 0.2728, 0.8717, 0.2942], ["H", "2i", 0.3829, 0.0446, 0.2074], ["H", "2i", 0.3837, 0.7183, 0.8788], ["H", "2i", 0.4567, 0.3213, 0.2404], ["Dy", "2i", 0.3131, 0.4017, 0.7894], ["Ni", "1a", 0, 0, 0], ["C", "2i", 0.0453, 0.9881, 0.708], ["C", "2i", 0.0584, 0.4614, 0.0612], ["C", "2i", 0.139, 0.1348, 0.7316], ["C", "2i", 0.2784, 0.9623, 0.1977], ["C", "2i", 0.348, 0.8676, 0.0807], ["C", "2i", 0.4083, 0.5474, 0.4757], ["O", "2i", 0.0204, 0.5446, 0.8164], ["O", "2i", 0.106, 0.1828, 0.8504], ["O", "2i", 0.2202, 0.4078, 0.0299], ["O", "2i", 0.2474, 0.8622, -0.0169], ["O", "2i", 0.2486, 0.2073, 0.6388], ["O", "2i", 0.2575, 0.271, 0.3455], ["O", "2i", 0.2745, 0.5533, 0.5665], ["O", "2i", 0.4102, 0.6109, 0.3484], ["O", "2i", 0.4247, 0.6458, 0.8104], ["O", "2i", 0.5077, 0.7963, 0.086]], "relaxed_in": "r²SCAN+U+rVV10 (U = 2.4 eV on Ni)", "starting_structure": "a measured one from the Crystallography Open Database"}, "values": {"curie_temperature_without_4f_moments_K": null}, "ground_state": {"method": "r²SCAN+U+rVV10", "program": "our DFT code", "energy_above_hull_meV_per_atom": 108, "magnetic_order_without_4f_moments": "ferromagnetic", "kind_of_order_is_decided_in_this_method": false}, "notes_on_the_results": {"notes": ["They are fitted to E = −Σ J e·e over pairs of unit vectors, so a positive J favours parallel spins. There are 3 couplings, out to 9.7 Å, which take in those of longer bonds. The fit misses the energies by 0.00 meV per spin, where those energies span 0.01 meV per spin. The spins are Ni 2.0 μB, by the orders' net moments. The 4f spins of Dy are left out, since those electrons are held in the core. So these results are for the other spins alone. In the real crystal the 4f spins couple to those, which can change the order, its temperature and its magnons, most where the other spins' own couplings are weak.", "No coupling reaches 0.01 meV, so its spins are as good as free, and there are no values.", "The remaining notes are on the crystal's structure and ground state.", "The magnetic order is undecided, since the lowest states are too close to rank with confidence. The spins lie 7.3 Å or more apart and hardly couple, so they would be paramagnetic at all but the lowest temperatures."]}, "run_times": {"this_property": ["Our DFT code, r²SCAN+U+rVV10 single point, 12 runs (110 atoms, spin-polarised): from 27 s to 42 s (both of those: 12 k-points) on 16 vCPUs (AMD EPYC), summing to 6.9 min."]}}